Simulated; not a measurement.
{"formula": "RbCeBeSe3", "space_group": "P2_1/m", "property": "band gap", "method": {"name": "HSE06, without phonons or spin–orbit coupling", "program": "dft", "known_error": "We have no test on such magnets, and in our tests on 44 magnetic insulators of 3d metals HSE06 missed the measured gap by 0.7 eV on average."}, "notes": ["The least direct gap is taken within one spin.", "Coordinates of k are in the reciprocal axes of the conventional cell.", "The remaining notes are on the crystal's structure and ground state.", "r²SCAN leaves the 4f electron of trivalent Ce at the Fermi level, which can make an insulator a metal. A partly filled 4f shell has several states in r²SCAN, and a calculation can end in one that is up to 0.1 eV per atom above the lowest.", "r²SCAN+rVV10 can choose the wrong magnetic order, or give one to a crystal that really has none."], "caution": "The crystal's structure or ground state is in some doubt; see the notes after the results.", "values": {"band_gap_eV": 2.91, "gap_type": "between opposite spins", "valence_top_at": "zone-boundary point k = (0, 0, 0.5)", "conduction_bottom_at": "Γ", "least_direct_gap_eV": 2.95, "least_direct_gap_at": "Γ"}, "structure": {"cell": {"a": 9.576, "b": 4.145, "c": 9.475, "beta": 106.49}, "sites": [["Rb", "2e", 0.195, 0.25, 0.2328], ["Ce", "2e", 0.6678, 0.25, 0.1549], ["Be", "2e", 0.0733, 0.25, 0.6066], ["Se", "2e", 0.1115, 0.25, 0.8449], ["Se", "2e", 0.5447, 0.25, 0.8323], ["Se", "2e", 0.8391, 0.25, 0.4762]], "relaxed_in": "r²SCAN+rVV10", "starting_structure": "a calculated one from the Alexandria database"}, "ground_state": {"method": "r²SCAN+rVV10", "program": "dft", "energy_above_hull_meV_per_atom": 82, "band_gap_eV": 0.94, "magnetic_order": "ferromagnetic", "kind_of_order_is_decided_in_this_method": false}, "notes_on_the_results": {"notes": ["The valence top is in the minority spin, and the conduction bottom in the other.", "The remaining notes are on the crystal's structure and ground state.", "The magnetic order is undecided, since the lowest states are too close to rank with confidence."]}, "run_times": {"this_property": ["HSE06 single point with band energies (12 atoms, 30 k-points, bands at 9 k-points, spin-polarised): 8.9 min on 16 vCPUs (AMD EPYC)."]}}